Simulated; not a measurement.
{"formula": "Cs3Ge2S4", "space_group": "C2/c", "property": "band gap", "method": {"name": "HSE06, without phonons or spin–orbit coupling", "program": "dft", "known_error": "In our tests HSE06 closed several narrow gaps, of up to 0.3 eV, and an optical one of 0.75 eV. A zero can also be false where the real crystal has a lower symmetry."}, "notes": ["The calculation keeps the crystal's symmetry, so it could miss a gap that needs orbitals or charges to order, or atoms to pair."], "caution": "The crystal's structure or ground state is in some doubt; see the notes after the results.", "values": {"band_gap_eV": 0.0}, "structure": {"cell": {"a": 12.693, "b": 10.567, "c": 9.551, "beta": 103.01}, "sites": [["Cs", "4e", 0, 0.128, 0.25], ["Cs", "8f", 0.1456, 0.3597, 0.6519], ["Ge", "8f", 0.1841, 0.1203, 0.9327], ["S", "8f", 0.1345, 0.3103, 0.0313], ["S", "8f", 0.1797, 0.0385, 0.5838]], "relaxed_in": "r²SCAN+rVV10", "starting_structure": "a guess, made by putting other elements into a known structure and scaling its cell"}, "ground_state": {"method": "r²SCAN+rVV10", "program": "dft", "energy_above_hull_meV_per_atom": 177, "band_gap_eV": 0.0, "magnetic_order": "none"}, "notes_on_the_results": {"notes": ["The remaining notes are on the crystal's structure and ground state.", "The crystal's relaxation moved far from the starting structure."]}, "run_times": {"this_property": ["HSE06 single point with band energies (18 atoms, 30 k-points, bands at 8 k-points): 60 s on 32 vCPUs (Intel Xeon)."]}}